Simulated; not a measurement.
{"formula": "Ti9ZnBi2", "space_group": "P4/mmm", "property": "altermagnetism and spin splitting", "method": {"name": "r²SCAN", "program": "dft", "known_error": "Its classing of a given order agreed with a second analysis for all 137 antiferromagnets in our tests, so it is as sure as the calculated order and structure."}, "notes": ["The values leave out spin–orbit coupling.", "The remaining notes are on the crystal's structure and ground state.", "r²SCAN can give a metal moments that are too large, or that the real one lacks, and can choose the wrong order."], "caution": "The crystal's structure or ground state is in some doubt; see the notes after the results.", "structure": {"cell": {"a": 4.096, "c": 12.886}, "sites": [["Ti", "1a", 0, 0, 0], ["Ti", "2e", 0, 0.5, 0.5], ["Ti", "2g", 0, 0, 0.326], ["Ti", "4i", 0, 0.5, 0.1522], ["Zn", "1c", 0.5, 0.5, 0], ["Bi", "2h", 0.5, 0.5, 0.3274]], "relaxed_in": "r²SCAN", "starting_structure": "a calculated one from the Alexandria database"}, "values": {"is_altermagnet": false, "largest_spin_moment_within_a_sphere_μB": 0.88}, "ground_state": {"method": "r²SCAN", "program": "dft", "energy_above_hull_meV_per_atom": 57, "magnetic_order": "antiferromagnetic"}, "notes_on_the_results": {"notes": ["In the calculated order, spins are opposed in half of the Ti2–Ti2 pairs at 2.90 Å and in half of the Ti4–Ti4 pairs at 2.90 Å. An element's sites are numbered as they come in the structure. The real crystal's pattern can be another.", "It isn't an altermagnet, since a translation takes one spin's atoms to the other's, which makes the two spins' bands the same at every k-point. None of the orders that were searched is one.", "The remaining notes are on the crystal's structure and ground state.", "In its magnetic order, a distortion strains the crystal by up to 1.0% and shifts atoms by up to 0.05 Å, which is averaged out in the structure that is given."]}}